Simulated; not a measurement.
{"material": "amorphous P₀.₅Sc₀.₅O₁.₇₁N₀.₁₉ on 4H-SiC", "family": "amorphous insulators on GaN and silicon carbide", "design": {"channel": "4H-SiC", "host": "P", "guest": "Sc", "share": 0.5, "nitrogen": 0.1}, "what": "one cell of amorphous P₀.₅Sc₀.₅O₁.₇₁N₀.₁₉", "formula": "Sc19N8O64P19", "method": "Quenched from the melt with the learned potential PET-MAD, which also gave the vibrations, and relaxed with its cell in r²SCAN (our DFT code). The gap with vibrations is from one snapshot, so its difference from the gap at rest is noisy. A gap is at Γ. It passes over one filled level for every 20 anions, and up to as many empty ones that are spread over fewer than ten atoms. The optical permittivity is from r²SCAN in VASP.", "check_against_measurements": {"summary": "Barriers for holes were compared with 18 photoemission values from three groups, mostly of simple oxides on GaN. A change of insulator within one group's values was 0.63 eV off, against 1.03 eV for predicting no change, but among the metal oxides alone it was hardly better than predicting no change. Barriers for electrons failed the same check (1.6 eV off, no better than no change), and oxynitrides, the interface's own dipole and the other properties are unchecked.", "properties": {"barrier for holes": {"bar": "missed, with an error in a change of 0.63 eV, where 0.5 was allowed and predicting no change gives 1.03", "least_change_taken_as_resolved": "0.65 eV"}}, "failed": {"barrier for electrons": "an error in a change of 1.63 eV, against a bar of 0.50 and 1.60 for predicting no change"}}, "known_limit": "Against 12 measured cases on GaN and SiC, ten of this method's conduction edges were within about 0.8 eV, as often high as low. MgO's was about 3 eV too low, and that of an oxide of Al and Ti 1.5 eV too high. So a change in the barrier for electrons between insulators was no better than predicting none.", "caveats": ["By our own rule, a cell is partly crystallised if its cations' strongest Bragg peak is over half a perfect crystal's. Glassy ones have 0.15 to 0.4 of it, and some lie between.", "The hybrid's gaps of these glasses can miss those of real films by about 2 eV either way. Silica's is 9.9 eV against a measured 8.9 (Afanas'ev and Stesmans, 2000), and MgO's barriers on GaN are 2.3 eV for holes and 0.1 for electrons, against a measured 1.2 and 2.8 (Supardan and colleagues, 2019)."], "quench_ps": 13.8, "partly_crystallised": false, "density_g_cm3": 3.04, "optical_permittivity_zz": 3.172, "gap_ev": {"r2scan": 4.568, "hse06": 5.893, "dielectric_dependent_pbe0": 6.955, "dielectric_dependent_pbe0_with_vibrations": 6.98}, "cations": {"P": {"anions_around": 4.0, "median_bond_angstrom": 1.546}, "Sc": {"anions_around": 6.263, "median_bond_angstrom": 2.16}}, "largest_force_left_ev_angstrom": 0.082, "structure_from_learned_potential": {"lattice_angstrom": [[11.405, 0.0, 0.0], [0.0, 11.405, 0.0], [0.0, 0.0, 11.405]], "sites_fractional": [["Sc", 0.4487, 0.289, 0.5118], ["O", 0.6634, 0.0216, 0.897], ["O", 0.1328, 0.4547, 0.9144], ["Sc", 0.4234, 0.6736, 0.33], ["P", 0.2677, 0.0975, 0.6398], ["Sc", 0.1799, 0.8815, 0.4455], ["O", 0.7979, 0.4364, 0.7669], ["Sc", 0.6043, 0.0139, 0.0607], ["P", 0.0297, 0.8742, 0.1023], ["O", 0.2886, 0.2472, 0.9812], ["P", 0.4753, 0.5076, 0.8319], ["O", 0.1823, 0.9837, 0.2949], ["O", 0.3304, 0.2168, 0.6377], ["P", 0.8871, 0.0834, 0.1138], ["P", 0.1094, 0.7836, 0.7044], ["P", 0.491, 0.3823, 0.2468], ["O", 0.9635, 0.9973, 0.7771], ["O", 0.0409, 0.7845, 0.4154], ["P", 0.2171, 0.4697, 0.3838], ["O", 0.6862, 0.9876, 0.4264], ["O", 0.5077, 0.448, 0.5644], ["O", 0.879, 0.9371, 0.599], ["N", 0.7548, 0.6255, 0.1286], ["Sc", 0.36, 0.8916, 0.827], ["O", 0.1189, 0.8858, 0.6148], ["O", 0.9753, 0.5401, 0.1874], ["P", 0.866, 0.2851, 0.4851], ["O", 0.1558, 0.1133, 0.7197], ["O", 0.4672, 0.7004, 0.1518], ["O", 0.4783, 0.125, 0.9959], ["O", 0.6591, 0.0127, 0.6813], ["O", 0.5522, 0.4086, 0.7891], ["N", 0.802, 0.4321, 0.2592], ["O", 0.3944, 0.7762, 0.9563], ["Sc", 0.6059, 0.5222, 0.088], ["Sc", 0.8631, 0.8075, 0.4366], ["O", 0.5369, 0.8728, 0.794], ["O", 0.8714, 0.6595, 0.3203], ["O", 0.7736, 0.2162, 0.4113], ["O", 0.1515, 0.4028, 0.2849], ["P", 0.1039, 0.5385, 0.6006], ["O", 0.8124, 0.7184, 0.5547], ["O", 0.8066, 0.3883, 0.5422], ["N", 0.9808, 0.9919, 0.1901], ["Sc", 0.0612, 0.6535, 0.3028], ["Sc", 0.0837, 0.0706, 0.8942], ["O", 0.9193, 0.824, 0.0481], ["O", 0.2887, 0.0382, 0.9211], ["O", 0.6553, 0.5776, 0.6353], ["O", 0.0754, 0.2577, 0.8719], ["P", 0.8097, 0.4675, 0.8988], ["O", 0.0942, 0.1788, 0.2601], ["O", 0.5005, 0.5161, 0.2737], ["P", 0.3469, 0.1275, 0.0072], ["O", 0.0078, 0.0326, 0.4113], ["O", 0.3641, 0.3508, 0.2189], ["Sc", 0.7171, 0.1067, 0.5551], ["O", 0.8638, 0.1965, 0.1843], ["O", 0.7026, 0.438, 0.9685], ["N", 0.1145, 0.5317, 0.4613], ["O", 0.7783, 0.0117, 0.0987], ["N", 0.9732, 0.7717, 0.7404], ["O", 0.524, 0.5775, 0.9328], ["P", 0.526, 0.5779, 0.5995], ["N", 0.7704, 0.8513, 0.795], ["O", 0.4677, 0.0594, 0.3933], ["O", 0.5341, 0.3103, 0.3559], ["O", 0.6163, 0.0859, 0.2373], ["O", 0.4392, 0.9199, 0.1075], ["P", 0.8905, 0.8881, 0.7306], ["Sc", 0.2282, 0.3561, 0.8068], ["Sc", 0.7767, 0.7417, 0.9947], ["Sc", 0.0231, 0.0593, 0.597], ["O", 0.3204, 0.8209, 0.3626], ["O", 0.3454, 0.9985, 0.6815], ["P", 0.5826, 0.0041, 0.3418], ["Sc", 0.3666, 0.9634, 0.2667], ["O", 0.9797, 0.5391, 0.6434], ["P", 0.0666, 0.0534, 0.2919], ["O", 0.3534, 0.4627, 0.8549], ["P", 0.4753, 0.7961, 0.0592], ["O", 0.5426, 0.8837, 0.2985], ["O", 0.6072, 0.8206, 0.0277], ["O", 0.1061, 0.9326, 0.011], ["P", 0.6531, 0.9396, 0.7922], ["O", 0.9497, 0.1112, 0.0006], ["O", 0.4563, 0.5988, 0.7189], ["P", 0.0422, 0.3643, 0.9551], ["O", 0.3055, 0.3949, 0.4472], ["N", 0.5786, 0.3524, 0.1445], ["O", 0.892, 0.1874, 0.5831], ["O", 0.1993, 0.8103, 0.7986], ["O", 0.6014, 0.2341, 0.5868], ["O", 0.155, 0.6694, 0.6391], ["O", 0.4836, 0.6597, 0.5054], ["Sc", 0.6662, 0.3856, 0.6552], ["O", 0.2669, 0.5827, 0.3208], ["O", 0.1798, 0.4489, 0.6628], ["O", 0.975, 0.3116, 0.4164], ["Sc", 0.8347, 0.623, 0.6924], ["Sc", 0.225, 0.2734, 0.1629], ["P", 0.8388, 0.5629, 0.2213], ["O", 0.0916, 0.7852, 0.1783], ["O", 0.308, 0.1065, 0.1383], ["O", 0.0735, 0.3239, 0.0824], ["Sc", 0.9718, 0.3557, 0.238], ["O", 0.2092, 0.0674, 0.5206], ["N", 0.9138, 0.4039, 0.9598], ["O", 0.8223, 0.6069, 0.8844], ["Sc", 0.7034, 0.2781, 0.25]]}, "structure_after_r2scan": {"lattice_angstrom": [[12.014, 0.315, 0.064], [0.315, 10.357, -0.011], [0.064, -0.011, 11.331]], "sites_fractional": [["Sc", 0.4515, 0.2729, 0.5136], ["O", 0.681, 0.1037, 0.9422], ["O", 0.0982, 0.4647, 0.8764], ["Sc", 0.4603, 0.6874, 0.3253], ["P", 0.2914, 0.1092, 0.6137], ["Sc", 0.1706, 0.7734, 0.377], ["O", 0.8065, 0.4059, 0.7714], ["Sc", 0.58, 0.0792, 0.077], ["P", 0.0549, 0.8333, 0.1176], ["O", 0.2828, 0.282, 0.9894], ["P", 0.4558, 0.4998, 0.8321], ["O", 0.1668, 0.9792, 0.3224], ["O", 0.3413, 0.2278, 0.6754], ["P", 0.8905, 0.038, 0.1095], ["P", 0.0872, 0.7951, 0.6992], ["P", 0.4863, 0.3434, 0.2366], ["O", 0.9702, 0.0206, 0.7584], ["O", 0.9936, 0.7503, 0.3979], ["P", 0.2449, 0.4929, 0.3882], ["O", 0.7019, 0.9601, 0.4363], ["O", 0.5236, 0.4377, 0.5711], ["O", 0.8606, 0.9557, 0.5996], ["N", 0.7373, 0.6433, 0.1236], ["Sc", 0.4174, 0.9648, 0.8279], ["O", 0.103, 0.8633, 0.5787], ["O", 0.938, 0.5339, 0.2003], ["P", 0.8583, 0.316, 0.4857], ["O", 0.1647, 0.1218, 0.6351], ["O", 0.4858, 0.7056, 0.138], ["O", 0.4403, 0.1072, 0.9677], ["O", 0.7315, 0.1405, 0.7352], ["O", 0.5292, 0.3808, 0.7964], ["N", 0.7638, 0.4162, 0.2192], ["O", 0.4158, 0.8354, 0.9588], ["Sc", 0.6038, 0.5136, 0.0859], ["Sc", 0.8315, 0.8016, 0.435], ["O", 0.5765, 0.9914, 0.7846], ["O", 0.8112, 0.6262, 0.3437], ["O", 0.778, 0.225, 0.4204], ["O", 0.1633, 0.4295, 0.3021], ["P", 0.1095, 0.5403, 0.6011], ["O", 0.7874, 0.7203, 0.5684], ["O", 0.7846, 0.419, 0.5487], ["N", 0.9882, 0.9624, 0.1967], ["Sc", 0.9899, 0.5623, 0.3743], ["Sc", 0.0894, 0.0213, 0.8947], ["O", 0.9604, 0.7686, 0.058], ["O", 0.2614, 0.0625, 0.9013], ["O", 0.6497, 0.57, 0.6715], ["O", 0.0827, 0.235, 0.8763], ["P", 0.808, 0.4557, 0.9001], ["O", 0.0732, 0.1853, 0.2429], ["O", 0.5004, 0.4922, 0.2422], ["P", 0.3168, 0.1385, 0.0006], ["O", 0.9837, 0.0573, 0.4056], ["O", 0.364, 0.3116, 0.2324], ["Sc", 0.7341, 0.1002, 0.5548], ["O", 0.8462, 0.162, 0.176], ["O", 0.7011, 0.4269, 0.9618], ["N", 0.1563, 0.5791, 0.4723], ["O", 0.7991, 0.9473, 0.0943], ["N", 0.9566, 0.7757, 0.7324], ["O", 0.4972, 0.5603, 0.9426], ["P", 0.5362, 0.578, 0.6109], ["N", 0.7815, 0.9126, 0.8207], ["O", 0.4976, 0.0223, 0.392], ["O", 0.5366, 0.2888, 0.3547], ["O", 0.6464, 0.0456, 0.2442], ["O", 0.4558, 0.947, 0.1531], ["P", 0.8862, 0.9117, 0.7324], ["Sc", 0.2257, 0.343, 0.7987], ["Sc", 0.7919, 0.7725, 0.005], ["Sc", 0.0188, 0.0617, 0.5818], ["O", 0.34, 0.8295, 0.3556], ["O", 0.3441, 0.9855, 0.6677], ["P", 0.6054, 0.9568, 0.3445], ["Sc", 0.349, 0.0025, 0.3066], ["O", 0.9834, 0.5421, 0.5862], ["P", 0.0547, 0.0509, 0.2942], ["O", 0.3339, 0.4703, 0.8358], ["P", 0.4909, 0.8307, 0.068], ["O", 0.5946, 0.8156, 0.3164], ["O", 0.609, 0.8627, 0.0262], ["O", 0.1292, 0.9006, 0.0312], ["P", 0.6907, 0.0381, 0.8224], ["O", 0.951, 0.0757, 0.9986], ["O", 0.4545, 0.6048, 0.7225], ["P", 0.0389, 0.3613, 0.9418], ["O", 0.3229, 0.4026, 0.4543], ["N", 0.565, 0.283, 0.1343], ["O", 0.9098, 0.2216, 0.578], ["O", 0.1495, 0.8608, 0.7949], ["O", 0.5968, 0.2064, 0.578], ["O", 0.1418, 0.6517, 0.6884], ["O", 0.5069, 0.6692, 0.5119], ["Sc", 0.6577, 0.3511, 0.6849], ["O", 0.3007, 0.6026, 0.3241], ["O", 0.1619, 0.4162, 0.6461], ["O", 0.9409, 0.3676, 0.397], ["Sc", 0.8298, 0.5935, 0.6778], ["Sc", 0.2093, 0.2937, 0.1725], ["P", 0.8048, 0.5617, 0.2189], ["O", 0.1222, 0.7517, 0.2055], ["O", 0.2803, 0.1042, 0.1273], ["O", 0.0797, 0.3505, 0.0731], ["Sc", 0.9282, 0.3378, 0.168], ["O", 0.3211, 0.1229, 0.4814], ["N", 0.9088, 0.3826, 0.9726], ["O", 0.8204, 0.6044, 0.8802], ["Sc", 0.6974, 0.2488, 0.2608]]}, "run_times": ["r²SCAN and HSE06 on the channel's crystal in our DFT code (8 atoms): 8 s on 16 vCPUs (Intel Xeon).", "melt, quench and vibrations of the glass with PET-MAD, 6 runs (110 atoms): 1,606 to 2,238 s each on 4 vCPUs (AMD EPYC).", "r²SCAN relaxation of the glass in our DFT code, 6 runs (110 atoms): 210 to 949 s each on 16 vCPUs (AMD EPYC).", "levels of the glass in our DFT code, once with HSE06 and twice with dielectric-dependent PBE0, 6 runs (110 atoms): 282 to 519 s each on 16 vCPUs (AMD EPYC, Intel Xeon).", "melt and quench of the insulator on the channel with PET-MAD, 10 runs (284 atoms): 813 to 2,156 s each on 16 vCPUs (AMD EPYC, Intel Xeon).", "r²SCAN relaxation of the stack in our DFT code, 10 runs (380 atoms): 261 to 883 s each on 16 vCPUs (AMD EPYC, Intel Xeon)."]}